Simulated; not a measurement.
{"formula": "AlTi4Se4S4", "space_group": "F-43m", "property": "magnetic ground state among collinear orders", "method": {"name": "r²SCAN", "program": "dft", "known_error": "On insulators without a U in our tests, it told rightly whether a magnet has a net moment or is an antiferromagnet in 124 of 135, missed measured ordered moments by 0.4 μB on average, and gave an order to 9 of 22 that really have none. Its competing phases and elements may have used any of our builds. Put on one zero, their energies agreed within 0.13 meV per atom in nine of ten, but about one magnetic run in fifty ended in another state."}, "notes": ["The moments are spins alone, and a site's is that within a sphere whose radius is about 0.4 of its atom's shortest bond."], "caution": "Some of these results are doubtful; see the notes after them.", "values": {"magnetic_order": "antiferromagnetic", "kind_of_order_is_decided_in_this_method": true, "net_moment_μB_per_formula_unit": 0.0, "site_moments_μB": {"Ti": [0.53, -0.53]}, "list_of_orders": [{"order": "the ground state's order (spins opposed in none of the Ti–Ti pairs at 3.15 Å, 2/3 at 4.17 Å and 2/3 at 6.37 Å)", "energy_meV_per_magnetic_atom": -7.7}, {"order": "spins opposed in none of the Ti–Ti pairs at 3.15 Å, half at 4.17 Å and half at 6.37 Å", "energy_meV_per_magnetic_atom": -5.9}, {"order": "parallel spins", "energy_meV_per_magnetic_atom": 0}, {"order": "spins opposed in 2/3 of the Ti–Ti pairs at 3.15 Å, 2/3 at 4.17 Å and 1/3 at 6.37 Å (0.4 μB on Ti)", "energy_meV_per_magnetic_atom": 54}]}, "structure": {"cell": {"a": 10.361}, "sites": [["Al", "4a", 0, 0, 0], ["Ti", "16e", 0.3924, 0.3924, 0.3924], ["Se", "16e", 0.1329, 0.1329, 0.1329], ["S", "16e", 0.6208, 0.6208, 0.6208]], "relaxed_in": "r²SCAN", "starting_structure": "a calculated one, made by putting other elements into a structure from the Materials Project or the Crystallography Open Database and relaxing it with the learned potential PET-OMat"}, "ground_state": {"method": "r²SCAN", "program": "dft", "energy_above_hull_meV_per_atom": 12}, "notes_on_the_results": {"notes": ["By their coarse meshes of k-points, the list's energies can be several meV off.", "Spins are parallel out to 3.15 Å, and opposed in 2/3 of the Ti–Ti pairs at 4.17 Å. The spins form (100) layers 2.2 to 3.0 Å apart, two up and two down.", "This is the lowest state found from eight collinear starts. The list's distances and energies, per Ti, are from rougher runs with fewer k-points, on the structure relaxed from parallel spins. With the full k-points, and relaxed only where that promised a gain, this state lies 7.9 meV per Ti below parallel spins. Relaxing this order promised next to no gain, so its structure is the one to which the parallel start relaxed. The list leaves out further states, from +55 up.", "Calculated moments can open a gap as narrow as this crystal's in one that is really a metal, as r²SCAN's do in TaSe₂, though a real gap may also be wider."]}}